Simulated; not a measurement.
{"formula": "TaFe6P4", "space_group": "P-6m2", "property": "electric field gradients and quadrupole couplings", "method": {"name": "r²SCAN", "program": "dft", "known_error": "In our tests on 74 crystals, none a known magnet or with a U, 83 quadrupole couplings lay typically 10% from the measured ones, but small ones can be far off, and in four salts with nearly degenerate d orbitals Fe's Mössbauer splittings were mostly 1.6 to 3 times too large."}, "notes": ["The gradients are for atoms at rest. Vzz is the tensor's principal value of largest size. A coupling is the size of eQVzz/h, for the isotope's tabulated quadrupole moment Q (Stone, IAEA, INDC(NDS)-0833, 2021). A site's number counts its element's sites in the structure's order.", "Spin–orbit coupling is left out, which can move the gradients at and beside Ta. In our tests it moved some heavy elements' by next to nothing, and Bi's in Bi₂Se₃ by over half.", "The gradients are those of the magnetic state, whose order, uneven filling of the orbitals or slight distortion can give a site a gradient or an asymmetry that the structure's symmetry forbids. Where it makes a site's atoms differ, the largest is given. An NQR line leaves out the hyperfine field of that order, which would split it.", "The remaining notes are on the crystal's structure and ground state.", "r²SCAN puts the magnetic metals Cr, Fe and Co too low in energy beside many of their compounds, so one that has been made can seem unstable, most of all where that element is among its competing phases.", "r²SCAN can give a metal moments that are too large, or that the real one lacks, and can choose the wrong order."], "caution": "Some of these results are doubtful; see the notes after them.", "structure": {"cell": {"a": 6.519, "c": 3.478}, "sites": [["Ta", "1a", 0, 0, 0], ["Fe", "3j", 0.5397, 0.4603, 0], ["Fe", "3k", 0.1994, 0.8006, 0.5], ["P", "1c", "1/3", "2/3", 0], ["P", "3k", 0.8189, 0.1811, 0.5]], "relaxed_in": "r²SCAN", "starting_structure": "a guess, made by putting other elements into another crystal's structure, and relaxing or resizing it with learned potentials"}, "values": {"sites": {"Ta": {"Vzz_1e21_V_per_m2": -3.41, "asymmetry": 0.0, "Vzz_axis": "along c", "isotope": "181Ta", "quadrupole_coupling_size_MHz": 262, "highest_NQR_line_MHz": 56.1}, "Fe1": {"Vzz_1e21_V_per_m2": -6.13, "asymmetry": 0.95}, "Fe2": {"Vzz_1e21_V_per_m2": 2.07, "asymmetry": 0.64}, "P1": {"Vzz_1e21_V_per_m2": -1.3, "asymmetry": 0.0}, "P2": {"Vzz_1e21_V_per_m2": -3.47, "asymmetry": 0.62}}}, "ground_state": {"method": "r²SCAN", "program": "dft", "energy_above_hull_meV_per_atom": 88, "magnetic_order": "antiferromagnetic"}, "notes_on_the_results": {"notes": ["By Löwdin's projections, Ta's d orbitals hold 4.15 electrons, and dxy + dx²−y² − (dxz + dyz)/2 − dz² is +0.12, with z along the axis of Vzz. These counts move charge from anions to cations, so they compare only between sites with like neighbours, and to about 0.03 electron. A positive imbalance makes Vzz more positive, but uneven p orbitals, which aren't counted, often outweigh it.", "At Fe1, Fe2, P1 and P2, a coarser mesh of k-points may change the gradient by up to a quarter, or by 0.04 × 10²¹ V/m² where it is small.", "Where the asymmetry is near 1, Vzz's sign and axis say little.", "The remaining notes are on the crystal's structure and ground state.", "In its magnetic order, a distortion shifts atoms by up to 0.06 Å, which is averaged out in the structure that is given."]}, "run_times": {"this_property": ["r²SCAN single point with electric field gradients, 2 runs (22 atoms, spin-polarised): 61 s (448 k-points) and 1.9 min (900 k-points) on 16 vCPUs (AMD EPYC).", "r²SCAN single point (22 atoms, 448 k-points, spin-polarised): 72 s on 16 vCPUs (AMD EPYC).", "Together these used 66 vCPU-minutes."]}}